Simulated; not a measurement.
{"formula": "InCl3", "space_group": "C2/m", "property": "relaxed structure and ground state", "method": {"name": "r²SCAN+D4", "program": "dft", "in_general": "The crystal is relaxed with density functional theory in a plane-wave PAW code, using r²SCAN+D4, with spin. That is r²SCAN, a meta-GGA functional, with the D4 correction for dispersion forces. DFT starts from a learned potential's guess (PET-MAD or PET-OMat) where that lies near the starting structure, and from the starting structure too where the guess goes far. A few collinear magnetic orders are tried wherever a moment survives, and the relaxation keeps the starting symmetry unless such an order lowers it. All this is at 0 K, for perfectly ordered crystals, without zero-point energy, spin–orbit coupling or a Hubbard U. D4 adds an attraction between pairs of atoms, whose strength goes by their elements, their numbers of neighbours and their estimated charges, and a term for triples. For many elements the pairs' strength can change abruptly with the number of neighbours, which put steps of up to 40 meV per atom in the energies of their measured crystals as we scaled the cells. Such steps turned up with Be, Na, Mg, K, Ca, Cr, Mn, Fe, Co, Ni, Rb, Sr, Tc, Ru, Pd, In, Sn, Cs, Ba, Eu, Re, Os, Tl and Pb, though seldom with some of them. Smaller ones, of up to about 7 meV per atom, also turned up with some of the other elements, most often Mo and W."}, "notes": ["The dispersion term of r²SCAN+D4 can change abruptly with an atom's number of neighbours. As we scaled measured crystals' cells, this put steps of up to 8 meV per atom in the energies of some with In. We didn't check this crystal or its elements' references for such a step. One could make its cell and energy wrong."], "structure": {"cell": {"a": 6.442, "b": 11.142, "c": 6.351, "beta": 109.32}, "sites": [["In", "4g", 0, 0.1664, 0], ["Cl", "4i", 0.2233, 0, 0.2425], ["Cl", "8j", 0.2457, 0.1764, 0.7609]], "relaxed_in": "r²SCAN+D4", "starting_structure": "a calculated one from the Materials Cloud three-dimensional crystals database, as copied in the data set Massive Atomic Diversity", "before_relaxation": {"space_group": "C2/m", "cell": {"a": 6.454, "b": 11.174, "c": 6.597, "beta": 108.52}, "sites": [["In", "4g", 0, 0.1666, 0], ["Cl", "4i", 0.2167, 0, 0.2319], ["Cl", "8j", 0.2466, 0.1786, 0.7694]]}}, "values": {"volume_Å3_per_atom": 26.89, "density_g_per_cm3": 3.41, "formation_energy_eV_per_atom": -1.449, "band_gap_eV": 4.14, "least_direct_gap_eV": 4.22, "magnetic_order": "none"}, "notes_on_the_results": {"notes": ["Relaxed InCl₃: space group C2/m, 8 atoms in the primitive cell, 26.89 Å³ per atom, 3.41 g/cm³", "Neighbours: In has 6 Cl at 2.53 Å [InCl₆ octahedron, angles 85 to 93°]. Cl1 has 2 In at 2.53 Å (94° apart). Cl2 has 2 In at 2.53 Å (95° apart). The shortest In–In distance is 3.71 Å.", "The strongest bonds, judged by their lengths, form layers, and the shortest contact between those is Cl–Cl at 3.71 Å.", "Formation energy: −1.449 eV per atom, from fcc In (space group Fm-3m, not its usual form) and Cl₂ molecules.", "Magnetism: no moments survive from a start with parallel spins.", "Band gap (r²SCAN+D4): 4.14 eV, indirect, from the zone-boundary point k = (0, 1, 0) to Γ. The least direct gap is 4.22 eV, at Γ. Here k is in the reciprocal axes of the conventional cell."]}, "run_times": {"this_calculation": ["r²SCAN+D4 single point (8 atoms, 36 k-points, spin-polarised): 9 s on 4 vCPUs (Intel Xeon).", "r²SCAN+D4 relaxation (8 atoms, 36 k-points, 7 steps): 12 s on 4 vCPUs (Intel Xeon).", "r²SCAN+D4 relaxation (8 atoms, 192 k-points, 2 steps): 5 s on 16 vCPUs (AMD EPYC).", "r²SCAN+D4 single point with band energies, 2 runs (8 atoms, 36 k-points): 8 s (bands at 20 k-points) and 11 s (bands at 118 k-points) on 4 vCPUs (Intel Xeon).", "Together these used 4.0 vCPU-minutes."]}}